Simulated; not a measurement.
{"property": "capture of carriers at a defect's level", "host": "α-quartz SiO₂", "formula": "SiO2", "space_group": "P3_221", "defect": "Zn on a site of Si", "symbol": "Zn_Si", "level": "(+1/0)", "method": "Every value is calculated by DFT, and not measured, in our plane-wave PAW DFT code. Each is under its method's name: the screened hybrid HSE06; DD-r²SCAN, which is r²SCAN with a share of 1/ε∞ = 0.417 of unscreened exact exchange; the middle-range hybrid HISS; or plain r²SCAN, whose gap is too narrow. The cell has 144 sites, on r²SCAN's lattice, with one mean-value k-point and smooth cutoffs centred on 510 eV (HSE06 and HISS) and 540 eV (DD-r²SCAN and r²SCAN). Each charge's start came from a search of many sites, shapes and spins in r²SCAN and HSE06. HSE06 relaxed those starts. To find two states that a downhill path joins, one charge's structure is then given the other charge and relaxed. Each method relaxed both states at those spins, and followed each along the line through the minima, with closed shells kept unpolarised. Lower electronic states were searched for at both minima's structures, and not at the other points. The points take a looser SCF tolerance than the default, which moved a test's energy by under 0.2 meV. Where the carrier leaves its orbital on the defect, the difference of the two curves is extended as a straight line. Levels have Kumagai and Oba's correction (Phys. Rev. B 89, 195205), and count from that method's own band edges. The ions beyond the cell are added, as a second vibration that a point charge displaces, to the relaxation energies, Huang–Rhys factors, light, barriers and cross-sections. Cross-sections follow Alkauskas, Yan and Van de Walle (Phys. Rev. B 90, 075202), on each method's anharmonic curves. All take HSE06's electron–phonon coupling with the bands within 26 meV of the edge, uncorrected for the cell's charge, and a point charge's Sommerfeld factor at HSE06's harmonic mean mass. That analysis is by our own code. There is no spin–orbit coupling, dispersion term, vibrational entropy or narrowing of the gap by vibrations.", "lab_check": {"result": "This kind missed most of the marks that were set before it was compared with measurements. Only its levels passed. The figures are HSE06's, mostly for Si, Ge and GaN, and no gate oxide or silicon nitride was checked.", "levels": "Passed in HSE06 and DD-r²SCAN, and missed in the other two. 55 of 57 were found, and missed by 0.13 eV on average (10% of the gap), and by up to 0.67. DD-r²SCAN's missed by 0.13, HISS's by 0.18 and r²SCAN's by 0.28. Differences within a host missed by 0.14 eV, which is 90% of their mean size, though those over 0.2 eV had the right sign in 93% of pairs. The only three in oxides (Ga₂O₃ and ZnO) were all about 0.4 eV too shallow (34 to 71% of their depth). HSE06's gaps of GaN and AlN are 8% too narrow, and the other hybrids' 5 to 16% too wide. Oxides' gaps may be further off.", "relaxation_energies": "Missed. 20 were too large by 0.17 eV on average (53% of the measured mean), as an offset and not a factor, and the other hybrids' were larger still. In GaN about 0.07 eV of that comes from how the measured ones are defined. Changes within a host were good to 28%, and those over 0.1 eV had the right sign in 96% of pairs. Ten phonon energies were 37% too low, largely as they leave out the ions beyond the cell.", "light": "Missed. All 16 energies were too low, by 0.45 eV on average (17%; DD-r²SCAN's missed by 12% and HISS's by 11%) and by up to 1.3 in ZnO, though changes over 0.2 eV within a host all had the right sign. Ten widths in GaN were within 11% on average, but their order was unreliable.", "cross_sections": "Missed badly. 30 of 44 got a value. The 16 that release under three times their relaxation energy were off by a median factor of 10, and by up to 10⁵. The other 14 were off by a median factor of about 6,000, and by up to 10¹⁰ or more, nearly all too low, as were all 7 at attractive centres.", "barriers": "Missed. The cross-sections' own had a value for only 11, which missed by 0.02 eV on average, or as much as their size. Of the 16 classical barriers on the curves, 8 were under 0.1 eV, and the rest were 0.12 to 2.3 eV. So a high barrier or a small cross-section here doesn't show that the real capture is slow."}, "known_error": "A random sample, of 69 levels of 25 defects, was repeated in HSE06 in a cell about twice as large, at one k-point. In gaps over 2 eV the levels moved by 0.3% of the gap on average, the relaxation energies by 1.5% of their mean and the barriers by 5% of theirs. In narrower gaps those were 1.3%, 7% and 27%, the last mostly in a few cases. Cross-sections typically moved under twofold, but at worst by over 10⁵ (in Ge). By the later, fuller set of those repeats, about one in nine distances between the minima, and one in seven Huang–Rhys factors, moved by 10% or more. Searching 26 crossings in all coordinates changed their barriers by about 20% of their mean, and lowered 5 by over 0.1 eV. In a small cell, VASP's HSE06 repeated 172 sums of the two relaxation energies to 0.3% of their mean in the wider gaps, and to 0.5% in the narrower. In one more it ended in another electronic state, and was 55% higher. A barrier that rests on an extended curve is rough. Searching 47 defects again, with three times the random moves, found a state that was over 0.1 eV lower at 5 of their 154 stable charges (3%), all in oxides.", "definitions": "Q is the mass-weighted distance along the straight line from the higher charge's minimum (x = 0) to the lower's (x = 1). A charge's relaxation energy is its energy at the other's structure above its own minimum. Its phonon energy is from the cell's curvature along Q about that minimum, and its Huang–Rhys factor counts the phonons in its relaxation. A barrier on the curves is the least classical energy at which the two states meet, with the carrier at its band's edge. Tunnelling or a crossing off the line can make a real activation energy far lower, and a repulsive centre's field adds to it. Marcus's is (released − λ)²/4λ, for the mean relaxation energy λ, where the two are within twofold. A capture is inverted if it releases more than the final charge's relaxation energy. Light's energies are vertical ones, between the level and that band's edge. They're given where they lie in the gap and both charges keep the carrier on the defect, and don't show that it glows. A width is at half height, for a Gaussian. It takes one vibration along the line for all those in the cell, and so is narrower than they would give wherever soft and stiff ones both take part. A cross-section is for direct capture by many phonons alone, into one final structure, and is the coefficient over √(3kT/m), with the density-of-states mass. It leaves out capture through excited or hydrogen-like states, other vibrations, Auger capture and light, so a real one can be far larger. The carrier is taken to be in its band, though many oxides trap holes by themselves. A host's atom between the sites, with an empty site beside it, has sometimes just swung aside by about 1 Å, with its bonds whole. A small v is a vacancy.", "notes_with_values_in_HSE06_unless_they_name_another_method": ["Some of these results are doubtful; see the notes after them."], "band_gap_eV": {"HSE06": 7.82, "DD-r²SCAN": 10.58, "HISS": 8.97, "r²SCAN": 6.61}, "level_above_valence_band_eV": {"HSE06": 0.8, "DD-r²SCAN": 2.58, "HISS": 1.43, "r²SCAN": 0.24}, "distance_between_the_minima_u½Å": {"HSE06": 8.17, "DD-r²SCAN": 9.72, "HISS": 9.09, "r²SCAN": 6.47}, "longest_move_of_an_atom_Å": {"HSE06": 0.9, "DD-r²SCAN": 1.05, "HISS": 0.98, "r²SCAN": 0.71}, "part_of_each_relaxation_energy_from_ions_beyond_the_cell_eV": 0.33, "states": [{"charge": 1, "net_spin_μB": 1, "structure_in_HSE06": "One Zn lies between the sites, with 4 O at 1.78 to 2.16 Å. A 4-fold site of Si is empty, 1.38 Å from the Zn. Of the host's other atoms, these have drawn together: O–O from 2.65 to 1.45 Å.", "relaxation_is_a_rough_one_from_an_extended_curve_in": "r²SCAN", "relaxation_energy_eV": {"HSE06": 0.99, "DD-r²SCAN": 1.58, "HISS": 1.43, "r²SCAN": 0.81}, "phonon_energy_meV": {"HSE06": 18, "DD-r²SCAN": 19, "HISS": 19, "r²SCAN": 15}, "Huang_Rhys_factor": {"HSE06": 40.0, "DD-r²SCAN": 68.0, "HISS": 60.0, "r²SCAN": 35.0}}, {"charge": 0, "net_spin_μB": 0, "structure_in_HSE06": "One Zn lies 0.73 Å from a 4-fold site of Si, with 4 O at 1.76 to 2.26 Å. Of the host's other atoms, these have drawn together: O–O from 2.65 to 1.46 Å.", "relaxation_energy_eV": {"HSE06": 1.69, "DD-r²SCAN": 2.01, "HISS": 1.93, "r²SCAN": 1.0}, "phonon_energy_meV": {"HSE06": 15, "DD-r²SCAN": 16, "HISS": 16, "r²SCAN": 14}, "Huang_Rhys_factor": {"HSE06": 94.0, "DD-r²SCAN": 110.0, "HISS": 100.0, "r²SCAN": 49.0}}], "electron_capture": {"reaction": "Zn_Si(+1) + e⁻ → Zn_Si(0)", "centre": "attractive", "energy_released_eV": {"HSE06": 7.02, "DD-r²SCAN": 8.0, "HISS": 7.55, "r²SCAN": 6.37}, "barrier_on_the_curves_eV": {"HSE06": "over 2.5", "DD-r²SCAN": "over 2.5", "HISS": "over 2.5", "r²SCAN": "over 2.5"}, "Marcus's_barrier_eV": {"HSE06": "over 2.5", "DD-r²SCAN": "over 2.5", "HISS": "over 2.5", "r²SCAN": "over 2.5"}, "emitted_light_eV": {"HSE06": 5.33, "DD-r²SCAN": 5.99, "HISS": 5.61, "r²SCAN": 5.37}, "its_width_at_0_K_eV": {"HSE06": 0.56, "DD-r²SCAN": 0.56, "HISS": 0.56, "r²SCAN": 0.51}, "absorbed_light_that_frees_the_carrier_eV": {"DD-r²SCAN": 9.58}, "doubts_on_the_cross_section": "In HSE06 the capture releases over three times its relaxation energy, where one vibration gives far too little, and other routes usually take over. The coupling along the line is very weak, as it is where symmetry forbids it, so other vibrations, or a band just past the edge, may carry the capture. An attractive centre often captures much faster through its hydrogen-like states.", "direct_multiphonon_cross_section_at_300_K_cm²": {"HSE06": "under 1e-24", "DD-r²SCAN": "under 1e-24", "HISS": "under 1e-24", "r²SCAN": "under 1e-24"}, "in_HSE06": {"coupling_eV_per_u½Å": 0.0017, "coupling_taken_at": "Zn_Si(0)", "Sommerfeld_factor_at_300_K": 25.0}}, "hole_capture": {"reaction": "Zn_Si(0) + h⁺ → Zn_Si(+1)", "centre": "neutral", "energy_released_eV": {"HSE06": 0.8, "DD-r²SCAN": 2.58, "HISS": 1.43, "r²SCAN": 0.24}, "barrier_rests_on_an_extended_curve_in": "DD-r²SCAN, HISS and r²SCAN", "barrier_on_the_curves_eV": {"HSE06": 0.02, "HISS": 0.0}, "Marcus's_barrier_eV": {"HSE06": 0.05, "DD-r²SCAN": 0.09, "HISS": 0.01, "r²SCAN": 0.12}, "emitted_light_eV": {"DD-r²SCAN": 1.0}, "its_width_at_0_K_eV": {"DD-r²SCAN": 0.51}, "absorbed_light_that_frees_the_carrier_eV": {"HSE06": 2.49, "DD-r²SCAN": 4.59, "HISS": 3.36, "r²SCAN": 1.23}, "doubts_on_the_cross_section": "The coupling along the line is very weak, as it is where symmetry forbids it, so other vibrations, or a band just past the edge, may carry the capture.", "direct_multiphonon_cross_section_at_300_K_cm²": {"HSE06": 1.9e-15, "DD-r²SCAN": 4.9e-18, "HISS": 2.3e-15, "r²SCAN": 2.3e-17}, "its_range_among_the_hybrids_in_decades": 2.7, "in_HSE06": {"coupling_eV_per_u½Å": 0.0024, "coupling_taken_at": "Zn_Si(+1)", "Sommerfeld_factor_at_300_K": 1.0, "coefficient_at_300_K_cm³_per_s": 1.1e-08, "cross_section_cm²": {"150 K": 2.9e-15, "450 K": 1.4e-15}, "its_activation_energy_near_300_K_eV": -0.02}}, "agreement_between_methods": {"the_level_lies": {"in the gap's lower half": "HSE06, DD-r²SCAN, HISS and r²SCAN"}, "the_lower_barrier_on_the_curves_is": {"the hole's": "HSE06, DD-r²SCAN, HISS and r²SCAN"}, "the_electron's_capture_is": {"inverted": "HSE06, DD-r²SCAN, HISS and r²SCAN"}, "the_hole's_capture_is": {"not inverted": "HSE06, HISS and r²SCAN", "inverted": "DD-r²SCAN"}, "range_of_λ_among_the_hybrids_as_percent_of_its_mean": 28}, "atoms_in_HSE06": {"orbital_that_takes_the_carrier": "By Löwdin's projections at x = 0.5 and one k-point, which can make like atoms differ, it has 62% on O4 (mostly p), 10% on O3 (mostly p) and 9% on O6 (mostly p), and 2% on the half of the atoms that is furthest from the defect.", "bonds_and_near_distances_that_change_most_Å_from_+1_to_0": ["O5–Zn1 2.160 → 3.063", "O1–Zn1 2.612 → 2.162", "O4–Zn1 1.980 → 1.784", "O2–Zn1 2.084 → 2.264", "Si2–O4 1.681 → 1.582", "O5–Si1 1.675 → 1.620"], "columns": "atom | place at x = 0, in Å from the defect's middle | move to x = 1, in Å | moments at x = 0 and 1, in μB | Bader charges likewise", "nearest_atoms": ["Zn1 | -0.03 0.57 0.39 | -0.40 -0.62 -0.51 | 0.02 0.00 | 1.43 1.36", "O1 | 0.58 -1.70 -0.75 | 0.14 -0.04 -0.08 | 0.03 0.00 | -0.76 -0.82", "O2 | 1.50 -0.74 -0.14 | 0.21 -0.05 -0.16 | 0.00 0.00 | -0.86 -0.84", "O3 | -0.45 1.09 -1.26 | 0.11 0.04 -0.16 | 0.01 0.00 | -1.52 -1.50", "O4 | -0.96 -0.97 1.22 | 0.00 -0.07 0.05 | 0.79 0.00 | -0.89 -1.49", "O5 | -0.56 1.97 1.95 | -0.09 0.10 0.13 | 0.00 0.00 | -1.64 -1.68", "Si1 | -0.03 3.44 1.34 | -0.01 -0.04 0.05 | 0.00 0.00 | 3.34 3.35", "Si2 | -2.60 -0.84 1.58 | 0.12 0.03 0.07 | 0.03 0.00 | 3.33 3.33", "O6 | -2.44 0.32 2.69 | -0.13 0.06 0.07 | 0.09 0.00 | -1.61 -1.67", "O7 | -2.52 2.66 -1.65 | 0.02 -0.03 0.01 | 0.00 0.00 | -1.68 -1.68"]}, "curves_in_HSE06": {"columns": "x | Q in u½Å | the cell's energy in eV above its own minimum, of Zn_Si(+1) | of Zn_Si(0). Brackets mark a point that the curve leaves out, as one charge's electrons are changing their state there or before it, and a dash one that wasn't obtained.", "points": ["-0.70 | -5.70 | 2.656 | 6.203", "-0.56 | -4.54 | 1.450 | 4.554", "-0.40 | -3.29 | 0.640 | 3.255", "-0.27 | -2.24 | 0.256 | 2.463", "0.00 | 0.00 | 0.000 | 1.360", "0.12 | 1.02 | 0.032 | 1.028", "0.25 | 2.04 | 0.106 | 0.762", "0.38 | 3.06 | 0.197 | 0.545", "0.50 | 4.09 | 0.291 | 0.364", "0.62 | 5.11 | 0.386 | 0.215", "0.75 | 6.13 | 0.481 | 0.101", "0.88 | 7.15 | 0.572 | 0.026", "1.00 | 8.17 | 0.656 | 0.000", "1.29 | 10.55 | (0.902) | 0.164", "1.55 | 12.67 | (1.299) | 0.617", "1.82 | 14.84 | – | 1.405", "2.10 | 17.14 | – | 2.592"]}, "host_crystal": {"primitive_cell_Å": ["4.9192 0.0000 0.0000", "-2.4596 4.2602 0.0000", "0.0000 0.0000 5.4160"], "supercell_matrix": [[-2, 1, 0], [-2, -3, 0], [2, 1, 2]], "nearest_image_Å": 13, "means_over_directions_in_r²SCAN": {"optical_permittivity": 2.4, "static_permittivity": 4.5, "mean_longitudinal_optical_phonon_meV": 124}, "masses_of_one_band_and_valley_in_HSE06": {"electron": {"density_of_states": 0.49, "harmonic_mean": 0.49}, "hole": {"density_of_states": 4.2, "harmonic_mean": 3.0}}}, "notes_on_the_results": {"notes_with_values_in_HSE06_unless_they_name_another_method": ["This Zn_Si(+1) lies 0.13 eV above the lowest that was found at that charge, and so is metastable. The level between the two charges' lowest states is at 0.93 eV from the valence band's edge.", "In Zn_Si(+1), Zn has left its site.", "The search for starts, in HSE06 or r²SCAN, met a state well under its own lowest Zn_Si(+1), at this charge or another, in which the host had rearranged further or another defect had formed. That state wasn't taken as a start.", "In r²SCAN the search's lowest Zn_Si(0) had a net spin of 2 μB, but that method's values here are at HSE06's spin.", "In HSE06, DD-r²SCAN, HISS and r²SCAN an atom moves by over 0.6 Å, so one straight vibration describes the change only roughly.", "In HISS the carrier changes its orbital on the defect between the minima. The curves keep to one orbital, so barriers beyond that change are less sure.", "A level that involves a strongly relaxed state can depend on the cell. "]}, "run_times": ["HSE06 relaxation and search for lower electronic states in our DFT code, 3 runs (144 atoms): 22 to 43 s each on one H200.", "HSE06 in our DFT code: both charges' relaxations, the points of both curves, and the searches for lower electronic states (144 atoms): 157 s on one H200.", "HSE06 relaxation of the perfect supercell, and band edges in the primitive cell, in our DFT code (144 atoms): 15 s on one H200.", "HSE06 electron–phonon couplings with the band edges in our DFT code (144 atoms): 111 s on one H200.", "DD-r²SCAN in our DFT code: both charges' relaxations, the points of both curves, and the searches for lower electronic states (144 atoms): 242 s on one H200.", "DD-r²SCAN relaxation of the perfect supercell, and band edges in the primitive cell, in our DFT code (144 atoms): 14 s on one H200.", "HISS in our DFT code: both charges' relaxations, the points of both curves, and the searches for lower electronic states (144 atoms): 230 s on one H200.", "HISS relaxation of the perfect supercell, and band edges in the primitive cell, in our DFT code (144 atoms): 24 s on one H200.", "r²SCAN in our DFT code: both charges' relaxations, the points of both curves, and the searches for lower electronic states (144 atoms): 422 s on 32 vCPUs (AMD EPYC).", "r²SCAN relaxation of the perfect supercell, and band edges in the primitive cell, in our DFT code (144 atoms): 10 s on 32 vCPUs (AMD EPYC)."]}